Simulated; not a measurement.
{"formula": "Sr2CoO2Cl2", "space_group": "I4/mmm", "property": "electronic permittivity and Born charges", "method": {"name": "HSE06 perturbation theory, with the ions held, on the structure from r²SCAN+U (U = 2.3 eV on Co), in its magnetic order and averaged over that order's domains", "program": "dft", "known_error": "In our tests of HSE06 on 15 magnetic insulators, beside four in which it gave no value or didn't finish, the electronic permittivity was typically 6% from the measured one, and no crystal's mean error was much over 10%, except in two compounds of Eu, whose values were 20 and 51% too high."}, "notes": ["The indices and the reflectance, at normal incidence, hold well below the gap and above the vibrations, and the polarisability is by Clausius and Mossotti's relation. A single permittivity is a mean over directions, and the single index and the reflectance follow from the mean electronic permittivity. The principal indices are listed lowest first, and the birefringence is their spread.", "Tensors have x along a and y in the plane of a and b, and a Born tensor is that of the atom at its site's listed position, with a row for each direction of the field.", "The structure's stability wasn't tested in HSE06.", "The remaining notes are on the crystal's structure and ground state.", "In our tests on oxides, the gap in r²SCAN with a U missed measured ones by 0.5 eV on average, and was about as often too wide as too narrow.", "r²SCAN+U can choose the wrong magnetic order, or give one to a crystal that really has none."], "values": {"electronic_permittivity": 3.51, "refractive_index": 1.87, "principal_refractive_indices": [1.849, 1.887, 1.887], "birefringence": 0.038, "reflectance_below_the_gap": 0.093, "electronic_polarisability_Å3_per_formula_unit": 13.6, "electronic_permittivity_tensor": [[3.56, 0, 0], [0, 3.56, 0], [0, 0, 3.42]], "born_charges_e": [{"site": "Sr", "mean": 2.49, "tensor": [[2.52, 0, 0], [0, 2.52, 0], [0, 0, 2.43]]}, {"site": "Co", "mean": 2.16, "tensor": [[2.57, 0, 0], [0, 2.57, 0], [0, 0, 1.35]]}, {"site": "O", "mean": -2.3, "tensor": [[-2.31, 0, 0], [0, -2.95, 0], [0, 0, -1.63]]}, {"site": "Cl", "mean": -1.27, "tensor": [[-1.17, 0, 0], [0, -1.17, 0], [0, 0, -1.47]]}]}, "structure": {"cell": {"a": 4.057, "c": 15.214}, "sites": [["Sr", "4e", 0, 0, 0.3927], ["Co", "2a", 0, 0, 0], ["O", "4c", 0, 0.5, 0], ["Cl", "4e", 0, 0, 0.1799]], "relaxed_in": "r²SCAN+U (U = 2.3 eV on Co)", "starting_structure": "a calculated one from the Materials Project"}, "ground_state": {"method": "r²SCAN+U", "program": "dft", "energy_above_hull_meV_per_atom": 0, "magnetic_order": "antiferromagnetic"}, "run_times": {"this_property": ["HSE06 single point (14 atoms, 3×3×3 k-mesh, spin-polarised): 97 s on 16 vCPUs (AMD EPYC).", "HSE06 DFPT permittivity and Born charges with their ground state (14 atoms, 3×3×3 k-mesh, further k-points of its own for the field's response, spin-polarised): 2.2 min on 32 vCPUs (AMD EPYC).", "Together these used 96 vCPU-minutes."]}}